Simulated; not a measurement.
{"formula": "Sr2YPd9", "space_group": "R-3m", "property": "optical response and colour of a metal", "method": {"name": "r²SCAN", "program": "dft", "known_error": "In our tests on 21 metals, its reflectance near 633 nm missed the measured one by 4 percentage points in the median, but by 19 to 28 in copper, TiN and AuAl₂, and in an earlier test by 38 in VN."}, "notes": ["The spectrum is that of independent particles, without local fields or spin–orbit coupling. The free electrons' damping isn't calculated, but taken as 0.1 eV. The transitions between bands are smeared by 0.1 eV, and their lifetimes, which would smooth peaks and dips, are left out.", "A reflectance is a flat surface's at normal incidence, and the colour is that of its mirror reflection in daylight. They and ε are means over polarisations. The film is free-standing and has that mean ε, and the sunlight is AM1.5G. The sphere is far smaller than the wavelength, and a value for a range is a mean over photon energy.", "The lowest plasmon is taken as the first energy at which ε₁ rises through zero with an ε₂ under 2, or under 5 if that zero is sharp. The strongest peak of energy loss can lie far higher. Over 8 eV ε₁ often grazes zero, so the plasmon can be many eV wide, and another zero could have counted. Its energy hasn't been tested against measurement."], "values": {"unscreened_plasma_energy_of_free_electrons_eV": 3.01, "least_unscreened_plasma_energy_over_polarisations_eV": 2.31, "polarisation_of_plasmon_and_onset": "across c", "lowest_plasmon_eV": 9.03, "interband_onset_eV": null, "reflectance_percent": {"450 nm": 51, "550 nm": 56, "633 nm": 59, "650 nm": 60}, "permittivity_at_633_nm": {"ε1": -5.8, "ε2": 19}, "interband_ε2": {"0.5 eV": 43, "0.75 eV": 35, "1 eV": 43, "1.25 eV": 38, "1.5 eV": 27, "2 eV": 18, "3 eV": 12, "5 eV": 5.2}, "plasmonic_quality_−ε1/ε2_at_633_nm": 0.3, "colour_CIELAB": {"L*": 80, "a*": 0, "b*": 4, "C*": 4}, "sunlight_absorbed_by_an_opaque_piece_percent": 41, "daylight_through_a_10_nm_film_percent": 26, "width_of_hyperbolic_range_eV": 0.0, "absorption_of_a_small_sphere_in_water_um2_per_um3": {"400 to 700 nm": 18, "700 to 1350 nm": 4.8}, "mean_interband_ε2_from_800_to_2500_nm": 37}, "structure": {"cell": {"a": 5.36, "c": 27.333}, "sites": [["Sr", "6c", 0, 0, 0.1402], ["Y", "3a", 0, 0, 0], ["Pd", "3b", 0, 0, 0.5], ["Pd", "6c", 0, 0, 0.3328], ["Pd", "18h", 0.1668, 0.8332, 0.4153]], "relaxed_in": "r²SCAN", "starting_structure": "a guess, made by putting other elements into a known structure and scaling its cell"}, "ground_state": {"method": "r²SCAN", "program": "dft", "energy_above_hull_meV_per_atom": 71, "magnetic_order": "none"}, "notes_on_the_results": {"notes": ["The free electrons' plasma energy is 3.01 eV (3.3 across c and 2.3 along c). The plasmon is given for light polarised across c, where the crystal conducts best. That polarisation's ε₁ first rises through zero at 0.68 eV, but with an ε₂ of 40 that is too damped to count as a plasmon. The lowest zero that is sharp, or has little loss, is the plasmon at 9.03 eV. By axis, the lowest plasmons are: none under 8 eV (a zero at 0.68 eV is too damped) across c and 7.86 eV (a zero at 0.54 eV is too damped) along c.", "Up to 8 eV, the mean ε₂ of the transitions between bands has a local peak of 45 at 1.0 eV. For light polarised across c, the ε₂ of the transitions between bands is already over 1 at 0.3 eV, the lowest energy that is looked at, so no onset is given. A clear window, in which it stays under 1 just above the plasmon, is looked for only where the plasmon lies under 5 eV.", "At 633 nm, depending on the polarisation, it reflects 56% across c and 65% along c, a contrast of 9 points.", "The absorption of a small sphere of it in water has no strong, clear peak between 0.5 and 5 eV, but rises to 92 μm² per μm³ by 5 eV. The sphere's plasmon needs ε₁ near −3.5 and a small ε₂.", "From 0.91 eV to 1.29 eV, ε₁ is negative for one polarisation and positive for another, and that is the widest of several such stretches. But to count as hyperbolic it has to be larger in size than ε₂ in both, and no such range is 0.05 eV wide. Within that stretch it comes nearest at 1.12 eV, where ε is −11 + 32i across c and 31 + 57i along c."]}, "run_times": {"this_property": ["r²SCAN single point with independent-particle optics (12 atoms, 256 k-points, 224 bands, k·p interpolation between the k-points): 4.4 min on 4 vCPUs (Intel Xeon)."]}}